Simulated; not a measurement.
{"formula": "GaAs", "space_group": "F-43m", "property": "point defect", "of": {"defect": "Ta on Ga's site"}, "method": {"name": "HSE06 supercell at one k-point, with the atoms relaxed from where r²SCAN left them after a search in PBEsol, and corrected for its size, with r²SCAN's changes of energy in a larger supercell of 128 atoms", "program": "VASP 6.6.1, with our DFT code for the band gap and the permittivities, our DFT code for the step to the valence-band top, and pydefect 0.10.1 for the correction", "known_error": "Twelve levels of V to Ni in five semiconductors, none an oxide or halide, lay 0.2 eV too near the valence band on average and up to 0.75; those tests had no larger supercell, no relaxation in the hybrid and no 4d or 5d guest. This method failed a later check on impurities of many sorts, though it would have passed without the cases in Ge. It missed 11 of 52 measured levels, and we allowed at most a fifth. With each missed one put at a band edge, it was off by 17% of the gap on average, and a guess of mid-gap by 24%. That leaves out 54 more, which it hadn't settled or hadn't been run for. Of the 33 in hosts other than Ge it missed 2, and was off by 9%, against that guess's 24%. Any check of this hybrid's levels against measurement, here or in the notes, used r²SCAN's step from the supercell's highest filled level to the valence-band top. None was repeated with the hybrid's own step, which is used here. That step is calculated in our DFT code, and is taken to be the same in VASP."}, "notes": ["Each charge's spin was chosen at a k-point that splits degenerate levels, and in PBEsol unless another came close there, so a higher one may be the true one. Only the nearest neighbours are listed, so longer bonds may be left out.", "Spin–orbit coupling is left out, though it is strong in the 5d shell of Ta, so any level or spin that involves that shell is less sure."], "caution": "Some of these results are doubtful; see the notes after them.", "structure": {"cell": {"a": 5.666}, "sites": [["Ga", "4a", 0, 0, 0], ["As", "4c", 0.25, 0.25, 0.25]], "relaxed_in": "r²SCAN", "starting_structure": "a measured one from the Crystallography Open Database"}, "values": {"host_band_gap_eV": 1.35, "stable_charges": [2, 1, 0], "transition_levels": [{"charges": "+2/+1", "above_valence_band_eV": 0.14, "below_conduction_band_eV": 1.21}, {"charges": "+1/0", "above_valence_band_eV": 0.56, "below_conduction_band_eV": 0.79}], "capture_of_a_carrier": {"charge_before": 1, "captures": "electron", "zero_phonon_line_eV": 0.79, "relaxation_energy_eV": 0.11, "mean_phonon_energy_meV": 27, "huang_rhys_factor": null, "classical_barrier_to_nonradiative_capture_eV": null, "emission_peak_if_radiative_eV": 0.69, "emission_width_at_300_K_eV": 0.19}}, "ground_state": {"method": "r²SCAN", "program": "our DFT code", "energy_above_hull_meV_per_atom": 0, "magnetic_order": "none"}, "notes_on_the_results": {"notes": ["Charges from +2 to −4 were calculated, in a supercell of 54 atoms whose images lie 12.0 Å apart. There, at one mean-value k-point, away from Γ, VASP relaxed 28 defect structures with PBEsol, and then, with r²SCAN, the best at each charge that the defect held. A relaxation stops, often at its first step in the second functional, once it is predicted to gain under 4 meV more in the first or 8 meV in the second, and that gain is counted. One that runs out of steps may have up to 50 meV left. The size correction (after Kumagai and Oba) uses a static permittivity of 13.6.", "VASP then relaxed the perfect cell and seven of the defect's structures in HSE06, on the same lattice. The perfect cell's atoms hardly moved. The valence-band top is the perfect cell's highest level, moved by HSE06's own step from its k-point to the true top, and the gap of 1.4 eV is HSE06's by our DFT code. The step from the perfect cell's highest filled level to the valence-band top is 0.21 eV, by two HSE06 runs in our DFT code on r²SCAN's structures: the perfect supercell at its one k-point, and the crystal's own cell on a k-mesh. Having only one k-point shifts that level, usually downwards through the exact exchange, and counting the step from it cancels that error.", "With r²SCAN, VASP also relaxed the states that are stable or nearly so in a larger supercell, of 128 atoms whose images lie 16.0 Å apart, and corrected them likewise. That changed their energies by −0.08 eV at +2, −0.04 eV at +1 and −0.07 eV at 0. HSE06 wasn't run in that cell, and its energies at those charges are given the same changes.", "As the Fermi level rises through the gap, the defect's charge goes from +2 to +1, then 0. (+2/+1) lies 0.14 eV above the valence-band top and 1.21 eV below the conduction-band bottom. (+1/0) lies 0.56 eV above the valence-band top and 0.79 eV below the conduction-band bottom. No negative state was found to be stable in the gap (though the crossing (0/−1) lies only 0.46 eV inside the conduction band).", "Counting from the valence-band top, the study from r²SCAN's energies, in the same gap, has (+2/+1) at 0.17 eV; (+1/0) at 0.53 eV.", "At a charge of +2, it has 4 As at 2.47 Å, where Ga had 4 As at 2.45 Å. At a charge of +1, with one unpaired electron and 78% of the atoms' spin on one Ta, it has 4 As at 2.49 Å, where Ga had 4 As at 2.45 Å. At a charge of 0, with two unpaired electrons and 78% of the atoms' spin on one Ta, it has 4 As at 2.51 Å, where Ga had 4 As at 2.45 Å.", "The defect's own relaxation in HSE06 gained 0.01 eV at +2, 0.01 eV at +1, 0.01 eV at 0, 0.01 eV at −1, 0.01 eV at −2, 0.17 eV at −3 and 0.01 eV at −4.", "At a charge of +1 the defect can capture an electron from the conduction-band bottom, which frees 0.79 eV. The atoms then move, by 1.4 amu^½ Å in mass-weighted distance, and give 0.11 eV to phonons, so the emission peaks at 0.69 eV. Of that relaxation, 0.02 eV is the correction for the cell's size, mostly for the ions' polarisation beyond it. The motion and its forces are only those within the cell. By the forces that set off that motion, the phonons' mean energy is 27 meV. That makes the band 0.13 eV wide at half its height in the cold, and 0.19 eV at 300 K. The classical barrier to capture and the Huang–Rhys factor are too sensitive to the small forces that were left on the initial structure to be given. Any error in HSE06's gap passes into these energies. Stiff modes rule the phonons' mean energy, so a Huang–Rhys factor made from it would be a lower bound. This isn't the light of a transition within Ta's own d or f shells, which wasn't calculated. In our one test, HSE06 put the emission of C in GaN 0.6 eV too low.", "Where Ta has a partly filled d or f shell, its levels are less sure, since its starting structures and spins come from semilocal functionals, and a hybrid too can misplace such a shell. That near the valence-band top, and at so high a charge, (+2/+1) may not lie in the gap at all, given the error of the correction for the cell's size.", "The functionals r²SCAN, HSE06 and DD-RSH-CAM agree that this defect can turn positive (a donor level), and that it is stable at a charge of +2, +1 and 0. A level counts here however deep it is, and needn't dope the crystal. Of the levels that can be compared, (+2/+1) differs most: r²SCAN, HSE06 and DD-RSH-CAM put it 13%, 10% and 15% of the way up their gaps, and differ by 5% of the gap. These results aren't independent: each hybrid starts from r²SCAN's structures and spins and tries no other charge, and r²SCAN takes HSE06's band edges. In this comparison HSE06's valence-band top rests on its own step from the supercell's k-point, and DD-RSH-CAM's on r²SCAN's, which can by itself part their levels.", "The remaining notes are on the crystal's structure and ground state.", "At its size, the gap in r²SCAN is typically 20 to 40% too narrow, by our tests, and can be under half the real one."]}, "run_times": {"this_property": ["Our DFT code, r²SCAN single point (2 atoms, 6×6×6 k-mesh): 3 s on 4 vCPUs (AMD EPYC).", "Our DFT code, HSE06 single point with band energies (2 atoms, 7×7×7 k-mesh, bands at 1 k-point): 8 s on 16 vCPUs (AMD EPYC).", "Our DFT code, r²SCAN single point with band energies (2 atoms, 7×7×7 k-mesh, bands at 4 k-points): 4 s on 4 vCPUs (AMD EPYC).", "Our DFT code, r²SCAN DFPT Γ-point phonons, permittivity and Born charges with their ground state (2 atoms, 8×8×8 k-mesh, further k-points of its own for the field's response): 16 s on 4 vCPUs (Intel Xeon).", "pydefect, finite-size charge corrections, 39 runs: 1 to 3 s each on 4 vCPUs (AMD EPYC), summing to 97 s.", "Our DFT code, HSE06 single point of the perfect supercell for the step to the valence-band top (54 atoms, 1 k-point): 38 s on 16 vCPUs (Intel Xeon).", "Our DFT code, HSE06 single point with band edges for the step to the valence-band top (2 atoms, 576 k-points): 17 s on 16 vCPUs (Intel Xeon).", "Its runs, timed or not, include those on the perfect crystal, and the semilocal search for the defect's structures."]}}